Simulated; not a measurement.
{"formula": "KCu2Sc3Se6", "space_group": "C2/m", "property": "spin–orbit splittings at the band edges", "method": {"name": "r²SCAN with spin–orbit coupling", "program": "dft", "known_error": "In our tests on 11 semiconductors with no atom heavier than tellurium, r²SCAN's split-off energies were typically 5% under the measured ones (in Carrier and Wei, arXiv:cond-mat/0403409), while its gaps are usually too narrow, and its spin splittings have had only one test against measurement (Sakano et al., arXiv:1205.3005)."}, "notes": ["The bands, and so the gap, were made self-consistent with spin–orbit coupling, with no atom moved.", "The crystal has an inversion, which with time reversal keeps every level twofold, so no band's spins are split.", "Coordinates of k are in the reciprocal axes of the conventional cell.", "The remaining notes are on the crystal's structure and ground state.", "r²SCAN puts Cu's and Ag's filled d levels too high, so such a compound's gap is typically 0.6 to 1.1 eV too narrow, and can close."], "structure": {"cell": {"a": 16.455, "b": 3.884, "c": 9.844, "beta": 114.31}, "sites": [["K", "2a", 0, 0, 0], ["Cu", "4i", 0.2816, 0, 0.0843], ["Sc", "2c", 0, 0, 0.5], ["Sc", "4i", 0.2827, 0, 0.3617], ["Se", "4i", 0.1427, 0, 0.4339], ["Se", "4i", 0.3014, 0, 0.8546], ["Se", "4i", 0.4262, 0, 0.2954]], "relaxed_in": "r²SCAN", "starting_structure": "a calculated one from the Open Quantum Materials Database"}, "values": {"r²SCAN_gap_without_the_coupling_eV": 0.89, "r²SCAN_gap_with_the_coupling_eV": 0.86, "valence_top_at": "Γ", "conduction_bottom_at": "zone-boundary point k = (0.5, 0.5, 0)", "valence_spin_splitting_meV": 0, "valence_spin_splitting_coefficient_α_eV_Å": 0, "conduction_spin_splitting_meV": 0, "conduction_spin_splitting_coefficient_α_eV_Å": 0}, "ground_state": {"method": "r²SCAN", "program": "dft", "energy_above_hull_meV_per_atom": 13, "magnetic_order": "none"}, "notes_on_the_results": {"notes": ["Without the coupling, neither edge is a threefold level that lies clear of the other bands, so no split-off energy is given."]}, "run_times": {"this_property": ["r²SCAN+SOC single point with band energies (12 atoms, 60 k-points, with a search for the band edges over many further k-points): 20 s on 16 vCPUs (Intel Xeon)."]}}